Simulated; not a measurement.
{"series": "Loss of NMe2 from In(NMe2)ₙH₃₋ₙ as a radical, in the gas", "what_changes": "the number of NMe2 ligands, n", "about": "These values are gathered from the members' own records, and the series may have further members that aren't given here. A pair of members is compared in the methods that have both. The methods disagree on it if two put it in opposite orders, each by more than any stated margin, and it's otherwise too close to tell if one is within that margin. Signs are counted likewise. A percentage is null where the mean size is within the margin. Agreement between methods doesn't show that they're right.", "quantities": [{"quantity": "the reaction's enthalpy at 298 K, in kJ/mol", "methods_and_checks": ["Single points, in Gaussian bases, on PBE0-D3(BJ) structures, with shared vibrational and spin–orbit terms. CCSD(T) is in a triple-zeta basis, with MP2's correction to quadruple zeta. A member may never have been made. The check that follows covers only the members that are marked as within it. On 36 measured main-group bond enthalpies (nearly all to H, halogens or alkyls, and none of them to Ga or In), ωB97M-V is off by a mean of 10 kJ/mol (3.1%), and passes the marks that were set beforehand."], "members": [{"member": "InH2(NMe2)", "ωB97M-V": 266.3, "PBE0-D3(BJ)": 253.0, "r²SCAN-D4": 243.5, "ωB97M(2)": 276.0, "CCSD(T)": 274.9}, {"member": "InH(NMe2)2", "ωB97M-V": 245.9, "PBE0-D3(BJ)": 229.2, "r²SCAN-D4": 214.2, "ωB97M(2)": 251.3, "CCSD(T)": 250.8}, {"member": "In(NMe2)3", "note": "The DFT code warned of In(NMe2)2 in CCSD(T) (large singles), so that method's value is less sure.", "ωB97M-V": 232.4, "PBE0-D3(BJ)": 206.3, "r²SCAN-D4": 180.1, "ωB97M(2)": 237.4, "CCSD(T)": 234.0}], "agreement": {"margin": 4.0, "all methods": {"on_each_member's_sign": {"agree": 3, "disagree": 0}, "on_each_pair's_order": {"agree": 3, "disagree": 0}}, "PBE0-D3(BJ) against ωB97M-V": {"on_each_member's_sign": {"agree": 3, "disagree": 0}, "on_each_pair's_order": {"agree": 3, "disagree": 0}, "mean_difference": -18.7, "mean_absolute_difference_as_percent_of_the_mean_size": 7.5, "mean_absolute_difference_in_changes_between_members_as_percent_of_their_mean_size": 37.8}, "r²SCAN-D4 against ωB97M-V": {"on_each_member's_sign": {"agree": 3, "disagree": 0}, "on_each_pair's_order": {"agree": 3, "disagree": 0}, "mean_difference": -35.6, "mean_absolute_difference_as_percent_of_the_mean_size": 14.3, "mean_absolute_difference_in_changes_between_members_as_percent_of_their_mean_size": 87.0}, "ωB97M(2) against ωB97M-V": {"on_each_member's_sign": {"agree": 3, "disagree": 0}, "on_each_pair's_order": {"agree": 3, "disagree": 0}, "mean_difference": 6.7, "mean_absolute_difference_as_percent_of_the_mean_size": 2.7, "mean_absolute_difference_in_changes_between_members_as_percent_of_their_mean_size": 13.9}, "CCSD(T) against ωB97M-V": {"on_each_member's_sign": {"agree": 3, "disagree": 0}, "on_each_pair's_order": {"agree": 3, "disagree": 0}, "mean_difference": 5.03, "mean_absolute_difference_as_percent_of_the_mean_size": 2.0, "mean_absolute_difference_in_changes_between_members_as_percent_of_their_mean_size": 20.6}}}, {"quantity": "the length of the bond that breaks, in Å", "methods_and_checks": ["Relaxed in PBE0-D3(BJ), in the DFT code. On 33 measured gas-phase bond lengths, PBE0-D3(BJ) is off by a mean of 0.009 Å (0.5%), and passes the marks that were set beforehand."], "members": [{"member": "InH2(NMe2)", "PBE0-D3(BJ)": 2.019}, {"member": "InH(NMe2)2", "PBE0-D3(BJ)": 2.018}, {"member": "In(NMe2)3", "PBE0-D3(BJ)": 2.021}]}]}